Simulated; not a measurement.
{"material": "YSe on α-Ga₂O₃(0001)", "family": "contacts to zinc oxide and gallium oxide", "design": {"semiconductor": "alpha-Ga2O3", "face": "(0001)", "contact": "YSe"}, "name": "YSe on α-Ga₂O₃(0001)", "semiconductor": "alpha-Ga2O3", "semiconductor_face": "(0001)", "contact": "YSe", "contact_structure": "relaxed from COD 1538958", "contact_space_group": "Fm-3m", "spin": "none, so any magnetic order is left out", "terminating_element": null, "segregated_element": null, "method": "Periodic cells of alternating semiconductor and contact, each with two interfaces and its own orientation of the contact, which takes the strain. The learned potential PET-MAD chose each cell's endings and arrangement. Our DFT code then relaxed all but the semiconductor's middle in r²SCAN (PAW, 480 eV). A barrier joins r²SCAN's Fermi level to the bulk's HSE06 band edges through the electrostatic potential in that middle, with spin–orbit coupling in the valence edge. It and the interface energy are means of the cell's two interfaces. The interface energy is against the bulk semiconductor and the strained contact, whose strain energy is the learned potential's, at the chemical potentials given, which are in the middle of any range that is left free, and against the pure element for any added atoms. That with no reservoir has each cell at the potentials that favour it least, of those that the two crystals allow. A relaxation has settled once its forces are under 0.12 eV/Å and the next step promises under 0.03 eV, or once they are under 0.35 eV/Å and two steps have gained under 0.03 eV.", "check_against_measurements": {"summary": "This method failed its comparison with measurements on such contacts. Against published electron barriers of 28 contacts on ZnO and β-Ga₂O₃, it was 0.57 eV off (root mean square), and 0.28 eV too low on average. The difference between two contacts was 0.75 eV off, which is worse than the 0.25 eV of predicting none, as it makes barriers vary with the metal far more than measured ones do. Compounds and interface energies are unchecked. That comparison came before the search was made to favour stoichiometric faces, and a rerun of most of its cases was still worse than predicting none. The calculated gaps of ZnO and β-Ga₂O₃ are only 2.50 and 4.19 eV, against a measured 3.35 (as quoted in Allen's thesis, University of Canterbury, 2008) and 4.88 (as quoted by Mock et al., Physical Review B 96, 245205, 2017), so hole barriers are probably too low. So these values are this method's, and aren't known to be a real contact's.", "properties": {}}, "notes": ["every interface is clean and at 0 K; the search lets the outer 3 to 4 Å of each crystal mix, which for a reactive metal can take up most or all of the contact, as that may be only 11 Å thick", "the search is short and can miss the lowest arrangement, and the barriers have no image lowering or band bending", "the k-mesh is shifted to leave out the zone's centre, so states at a band's very edge aren't sampled; a negative barrier means that the Fermi level lies in the band, and its size is rough", "VASP supplied the band edges' small steps from the k-mesh to the true extrema, and the spin–orbit shift", "in choosing the cells, any more or less O than a stoichiometric face has was priced at whichever end of the semiconductor's range of chemical potentials favours it least"], "caution": "Some of these results are doubtful; see the notes after them.", "electron_barrier_eV": 1.91, "hole_barrier_eV": 2.71, "hse06_band_gap_eV": 4.62, "interface_energy_J_per_m2": -1.1, "interface_energy_with_no_reservoir_J_per_m2": 1.76, "values_are": "means over the cells", "cells_without_a_result": 0, "barrier_standard_error_eV": 0.27, "barrier_standard_error_is": "from the 0.27 eV by which such a contact's cells usually scatter", "chemical_potentials_against_the_elements_eV": {"Ga": -2.59, "O": -1.72, "Y": -2.03, "Se": -2.03}, "cells": [{"contact_face": "(111)", "contact_strains_percent": [6.0, 6.0], "area_angstrom2": 64.5, "formula": "Ga61O99Se20Y15", "electron_barrier_eV": 1.91, "hole_barrier_eV": 2.71, "interface_energy_J_per_m2": -1.1, "k_mesh": [4, 4, 1], "largest_force_eV_per_angstrom": 0.119, "relaxation_settled": true, "thickest_mixed_layer_angstrom": 0.0, "contact_atoms": 35, "contact_atoms_over_3.6_angstrom_from_the_semiconductors": 21, "structure_from_the_learned_potential": {"lattice_angstrom": [[0.0, 8.633, 0.0], [-7.476, -4.317, 0.0], [2.237, -1.26, 39.653]], "species": ["Se", "Se", "Se", "Se", "Se", "Se", "Se", "Se", "Y", "Y", "Y", "Y", "O", "O", "O", "O", "O", "O", "O", "O", "O", "Ga", "Ga", "Ga", "Ga", "Ga", "Ga", "O", "O", "O", "O", "O", "O", "O", "O", "O", "Ga", "Ga", "Ga", "Ga", "Ga", "Ga", "O", "O", "O", "O", "O", "O", "O", "O", "O", "Ga", "Ga", "Ga", "Ga", "Ga", "Ga", "O", "O", "O", "O", "O", "O", "O", "O", "O", "Ga", "Ga", "Ga", "Ga", "Ga", "Ga", "O", "O", "O", "O", "O", "O", "O", "O", "O", "Ga", "Ga", "Ga", "Ga", "Ga", "Ga", "O", "O", "O", "O", "O", "O", "O", "O", "O", "Ga", "Ga", "Ga", "Ga", "Ga", "Ga", "O", "O", "O", "O", "O", "O", "O", "O", "O", "Ga", "Ga", "Ga", "Ga", "Ga", "Ga", "O", "O", "O", "O", "O", "O", "O", "O", "O", "Ga", "Ga", "Ga", "Ga", "Ga", "Ga", "O", "O", "O", "O", "O", "O", "O", "O", "O", "Ga", "Ga", "Ga", "Ga", "Ga", "Ga", "O", "O", "O", "O", "O", "O", "O", "O", "O", "Ga", "Ga", "Ga", "Ga", "Ga", "Ga", "O", "O", "O", "O", "O", "O", "O", "O", "O", "Ga", "Y", "Y", "Y", "Se", "Se", "Se", "Se", "Y", "Y", "Y", "Y", "Se", "Se", "Se", "Se", "Se", "Se", "Se", "Se", "Y", "Y", "Y", "Y"], "cartesian_positions_angstrom": [[-7.442, -1.483, -17.682], [-2.886, 3.84, -18.209], [-7.034, 3.227, -18.036], [-3.993, 0.739, -17.511], [-2.419, 3.043, -14.596], [-6.303, 0.757, -14.497], [-6.441, -3.583, -14.609], [-2.536, -1.47, -14.534], [-0.024, 2.873, -12.784], [-2.87, 4.879, -12.281], [-0.294, 8.01, -12.293], [-4.335, 0.052, -12.266], [-3.987, -1.836, -11.362], [-1.4, 6.103, -11.36], [-2.096, 0.058, -11.38], [-6.871, -2.892, -11.322], [-6.527, -0.19, -11.314], [-1.576, 3.076, -11.32], [-4.093, 1.706, -11.155], [-4.424, 4.241, -11.169], [-6.45, 2.69, -11.152], [-2.44, 1.61, -10.344], [-7.35, 1.306, -10.339], [-5.17, -2.922, -10.35], [-4.985, 2.883, -9.937], [-2.493, 7.192, -9.911], [0.002, 2.876, -9.847], [-0.979, 1.463, -9.019], [-5.761, -1.584, -9.015], [-0.735, 4.432, -9.016], [-3.258, 0.09, -8.978], [-0.787, 7.091, -8.967], [-3.431, 5.761, -8.975], [-5.936, 1.421, -8.922], [-3.251, 2.778, -8.921], [-5.769, 4.431, -8.924], [-4.964, -0.024, -8.145], [-0.03, -0.007, -8.145], [-2.483, 4.342, -8.144], [-2.521, 1.449, -7.547], [-7.452, 1.457, -7.544], [-4.979, 5.723, -7.549], [-6.497, -0.011, -6.725], [-6.727, -3.002, -6.726], [-1.726, 3.008, -6.726], [-1.52, 0.02, -6.729], [-4.243, -1.329, -6.728], [-1.714, 5.621, -6.728], [-6.725, 3.012, -6.7], [-3.997, 4.318, -6.698], [-4.229, 1.304, -6.698], [0.001, 2.876, -5.899], [-2.492, -1.44, -5.916], [-4.985, 2.878, -5.892], [-4.988, -0.002, -5.302], [-7.478, -4.312, -5.302], [-2.487, 4.315, -5.302], [-3.25, -0.134, -4.481], [-0.753, 1.568, -4.472], [-3.468, 2.88, -4.474], [-5.745, 4.188, -4.471], [-3.244, 5.885, -4.48], [-5.963, -1.435, -4.472], [-0.758, 4.184, -4.472], [-5.739, 1.564, -4.471], [-0.983, 7.197, -4.482], [-2.492, 1.439, -3.657], [-4.984, -2.878, -3.657], [0.0, 5.755, -3.657], [0.0, 2.878, -3.064], [-2.492, -1.439, -3.064], [-4.984, 2.878, -3.064], [-6.72, 0.128, -2.24], [-1.736, 2.75, -2.24], [-6.498, -2.878, -2.24], [-1.736, 0.128, -2.24], [-4.228, -1.567, -2.24], [-1.513, 5.755, -2.24], [-4.228, 4.445, -2.24], [-6.72, 2.75, -2.24], [-4.005, 1.439, -2.24], [-4.984, 0.0, -1.417], [-7.476, -4.316, -1.417], [-2.492, 4.316, -1.417], [-2.492, 1.439, -0.823], [-4.984, 5.755, -0.823], [-7.476, 1.439, -0.823], [-0.757, 1.311, 0.0], [-5.741, -1.311, 0.0], [-0.979, 4.316, 0.0], [-3.249, 5.627, 0.0], [-0.757, 7.322, 0.0], [-3.471, 0.0, 0.0], [-5.741, 1.311, 0.0], [-3.249, 3.006, 0.0], [-5.963, 4.316, 0.0], [0.0, 2.878, 0.823], [-2.492, -1.439, 0.823], [-4.984, 2.878, 0.823], [-4.984, 0.0, 1.417], [-7.476, -4.316, 1.417], [-2.492, 4.316, 1.417], [-4.228, 1.567, 2.24], [-6.72, -0.128, 2.24], [-4.005, -1.439, 2.24], [-6.72, -2.75, 2.24], [-1.736, -0.128, 2.24], [-6.498, 2.878, 2.24], [-1.736, 5.884, 2.24], [-4.228, 4.188, 2.24], [-1.513, 2.878, 2.24], [-2.492, 1.439, 3.064], [-4.984, -2.878, 3.064], [0.0, 5.755, 3.064], [0.0, 2.878, 3.657], [-2.492, -1.439, 3.657], [-4.984, 2.878, 3.657], [-5.744, -1.571, 4.491], [-3.248, 0.136, 4.494], [-5.955, 1.437, 4.496], [-0.758, 7.074, 4.487], [-5.74, 4.449, 4.487], [-0.989, 1.443, 4.484], [-3.251, 2.747, 4.501], [-0.753, 4.44, 4.486], [-3.475, 5.756, 4.497], [-4.981, -0.009, 5.31], [-7.481, -4.304, 5.279], [-2.488, 4.316, 5.304], [-2.514, 1.449, 5.905], [-4.981, -2.892, 5.914], [0.005, 5.761, 5.884], [-1.73, 5.611, 6.701], [-6.742, -2.984, 6.702], [-6.716, 3.007, 6.703], [-4.218, -1.308, 6.716], [-6.497, 0.014, 6.725], [-1.534, 0.009, 6.739], [-1.742, 2.996, 6.752], [-3.998, 4.288, 6.76], [-4.228, 1.325, 6.794], [-2.485, 7.156, 7.493], [-7.46, -1.41, 7.553], [-5.023, 2.888, 7.616], [-7.439, -4.318, 8.087], [-2.51, 4.32, 8.151], [-5.028, -0.005, 8.157], [-0.961, 7.221, 8.916], [-3.266, 5.883, 8.937], [-0.791, 4.227, 8.96], [-5.764, 4.224, 8.951], [-5.942, -1.454, 8.963], [-0.722, 1.589, 9.001], [-5.713, 1.584, 9.047], [-3.29, -0.128, 9.019], [-3.423, 2.836, 9.114], [-2.432, 1.372, 9.631], [-4.984, 5.723, 9.903], [-7.466, 1.52, 9.976], [-2.462, -1.405, 10.26], [-0.193, 3.001, 10.366], [-4.91, 2.69, 10.528], [-6.831, 0.136, 11.116], [-1.466, 5.978, 11.172], [-4.417, 4.328, 11.234], [-1.616, 0.191, 11.168], [-6.63, 2.817, 11.27], [-6.529, -2.572, 11.285], [-3.964, -1.779, 11.317], [-1.739, 2.973, 11.584], [-4.208, 1.278, 11.661], [-7.234, 4.427, 11.691], [-2.764, 4.923, 12.324], [-5.37, -0.54, 12.33], [-2.422, 1.394, 12.796], [-7.356, -3.476, 14.278], [-3.408, -1.191, 14.6], [-6.957, 0.863, 14.548], [-3.349, 3.229, 14.798], [-4.414, 5.342, 16.531], [-0.762, 7.364, 16.092], [-4.639, 1.033, 16.288], [-0.753, 3.224, 16.029], [-5.873, 3.171, 17.606], [-6.481, -0.07, 18.361], [-1.892, 5.242, 17.634], [-2.133, 0.65, 17.883], [-4.072, -0.86, 18.349], [-6.761, -2.465, 18.021], [-2.467, 4.079, 21.524], [-7.079, 1.405, 21.419], [-6.574, 3.663, 23.113], [-2.857, 6.047, 23.525], [-6.366, -0.539, 23.287], [-2.546, 1.793, 23.389]]}, "structure_relaxed_in_r2scan": {"lattice_angstrom": [[0.0, 8.633, 0.0], [-7.476, -4.317, 0.0], [2.098, -0.833, 39.731]], "species": ["Se", "Se", "Se", "Se", "Se", "Se", "Se", "Se", "Y", "Y", "Y", "Y", "O", "O", "O", "O", "O", "O", "O", "O", "O", "Ga", "Ga", "Ga", "Ga", "Ga", "Ga", "O", "O", "O", "O", "O", "O", "O", "O", "O", "Ga", "Ga", "Ga", "Ga", "Ga", "Ga", "O", "O", "O", "O", "O", "O", "O", "O", "O", "Ga", "Ga", "Ga", "Ga", "Ga", "Ga", "O", "O", "O", "O", "O", "O", "O", "O", "O", "Ga", "Ga", "Ga", "Ga", "Ga", "Ga", "O", "O", "O", "O", "O", "O", "O", "O", "O", "Ga", "Ga", "Ga", "Ga", "Ga", "Ga", "O", "O", "O", "O", "O", "O", "O", "O", "O", "Ga", "Ga", "Ga", "Ga", "Ga", "Ga", "O", "O", "O", "O", "O", "O", "O", "O", "O", "Ga", "Ga", "Ga", "Ga", "Ga", "Ga", "O", "O", "O", "O", "O", "O", "O", "O", "O", "Ga", "Ga", "Ga", "Ga", "Ga", "Ga", "O", "O", "O", "O", "O", "O", "O", "O", "O", "Ga", "Ga", "Ga", "Ga", "Ga", "Ga", "O", "O", "O", "O", "O", "O", "O", "O", "O", "Ga", "Ga", "Ga", "Ga", "Ga", "Ga", "O", "O", "O", "O", "O", "O", "O", "O", "O", "Ga", "Y", "Y", "Y", "Se", "Se", "Se", "Se", "Y", "Y", "Y", "Y", "Se", "Se", "Se", "Se", "Se", "Se", "Se", "Se", "Y", "Y", "Y", "Y"], "cartesian_positions_angstrom": [[-7.532, -1.466, -17.742], [-2.884, 3.833, -18.254], [-7.521, 3.08, -17.879], [-3.747, 0.711, -17.613], [-2.432, 3.002, -14.577], [-6.221, 0.641, -14.651], [-6.332, -3.556, -14.558], [-2.49, -1.465, -14.545], [0.003, 2.886, -12.748], [-2.855, 4.873, -12.239], [-0.286, 8.061, -12.245], [-4.332, 0.048, -12.26], [-3.981, -1.829, -11.349], [-1.4, 6.115, -11.341], [-2.098, 0.062, -11.358], [-6.86, -2.874, -11.289], [-6.515, -0.148, -11.352], [-1.571, 3.07, -11.315], [-4.104, 1.704, -11.153], [-4.41, 4.243, -11.143], [-6.452, 2.713, -11.137], [-2.461, 1.612, -10.326], [-7.344, 1.32, -10.328], [-5.147, -2.918, -10.318], [-4.985, 2.885, -9.922], [-2.489, 7.199, -9.894], [-0.008, 2.865, -9.825], [-0.986, 1.46, -9.007], [-5.768, -1.568, -9.017], [-0.734, 4.428, -9.022], [-3.26, 0.096, -8.969], [-0.783, 7.093, -8.96], [-3.437, 5.769, -8.966], [-5.938, 1.427, -8.917], [-3.251, 2.782, -8.917], [-5.766, 4.437, -8.909], [-4.965, -0.018, -8.137], [-0.028, -0.007, -8.132], [-2.484, 4.347, -8.138], [-2.521, 1.452, -7.537], [-7.45, 1.462, -7.538], [-4.98, 5.723, -7.532], [-6.499, -0.007, -6.728], [-6.729, -2.998, -6.726], [-1.727, 3.012, -6.729], [-1.522, 0.02, -6.725], [-4.241, -1.326, -6.729], [-1.714, 5.624, -6.73], [-6.724, 3.014, -6.697], [-3.996, 4.318, -6.698], [-4.231, 1.304, -6.7], [-0.0, 2.88, -5.899], [-2.492, -1.439, -5.912], [-4.984, 2.878, -5.892], [-4.988, -0.001, -5.3], [-7.477, -4.312, -5.298], [-2.489, 4.315, -5.301], [-3.248, -0.131, -4.485], [-0.758, 1.569, -4.479], [-3.469, 2.877, -4.478], [-5.741, 4.191, -4.477], [-3.247, 5.886, -4.486], [-5.963, -1.44, -4.48], [-0.756, 4.189, -4.48], [-5.742, 1.567, -4.477], [-0.982, 7.195, -4.485], [-2.492, 1.439, -3.657], [-4.984, -2.878, -3.657], [0.0, 5.755, -3.657], [0.0, 2.878, -3.064], [-2.492, -1.439, -3.064], [-4.984, 2.878, -3.064], [-6.72, 0.128, -2.24], [-1.736, 2.75, -2.24], [-6.498, -2.878, -2.24], [-1.736, 0.128, -2.24], [-4.228, -1.567, -2.24], [-1.513, 5.755, -2.24], [-4.228, 4.445, -2.24], [-6.72, 2.75, -2.24], [-4.005, 1.439, -2.24], [-4.984, 0.0, -1.417], [-7.476, -4.316, -1.417], [-2.492, 4.316, -1.417], [-2.492, 1.439, -0.823], [-4.984, 5.755, -0.823], [-7.476, 1.439, -0.823], [-0.757, 1.311, 0.0], [-5.741, -1.311, 0.0], [-0.979, 4.316, 0.0], [-3.249, 5.627, 0.0], [-0.757, 7.322, 0.0], [-3.471, 0.0, 0.0], [-5.741, 1.311, 0.0], [-3.249, 3.006, 0.0], [-5.963, 4.316, 0.0], [0.0, 2.878, 0.823], [-2.492, -1.439, 0.823], [-4.984, 2.878, 0.823], [-4.984, 0.0, 1.417], [-7.476, -4.316, 1.417], [-2.492, 4.316, 1.417], [-4.228, 1.567, 2.24], [-6.72, -0.128, 2.24], [-4.005, -1.439, 2.24], [-6.72, -2.75, 2.24], [-1.736, -0.128, 2.24], [-6.498, 2.878, 2.24], [-1.736, 5.884, 2.24], [-4.228, 4.188, 2.24], [-1.513, 2.878, 2.24], [-2.492, 1.439, 3.064], [-4.984, -2.878, 3.064], [0.0, 5.755, 3.064], [0.0, 2.878, 3.657], [-2.492, -1.439, 3.657], [-4.984, 2.878, 3.657], [-5.738, -1.567, 4.485], [-3.252, 0.131, 4.486], [-5.958, 1.437, 4.479], [-0.754, 7.072, 4.472], [-5.736, 4.448, 4.479], [-0.984, 1.44, 4.474], [-3.25, 2.747, 4.484], [-0.751, 4.442, 4.475], [-3.471, 5.753, 4.486], [-4.983, -0.002, 5.314], [-7.476, -4.308, 5.284], [-2.486, 4.311, 5.301], [-2.51, 1.442, 5.905], [-4.976, -2.885, 5.914], [0.014, 5.761, 5.888], [-1.726, 5.61, 6.68], [-6.736, -2.989, 6.697], [-6.712, 3.008, 6.701], [-4.208, -1.3, 6.723], [-6.482, 0.015, 6.718], [-1.524, 0.006, 6.721], [-1.737, 2.994, 6.729], [-4.002, 4.292, 6.737], [-4.23, 1.318, 6.768], [-2.464, 7.155, 7.492], [-7.457, -1.41, 7.525], [-5.014, 2.886, 7.607], [-7.458, -4.313, 8.098], [-2.507, 4.309, 8.139], [-4.983, -0.009, 8.167], [-0.956, 7.202, 8.902], [-3.267, 5.88, 8.907], [-0.777, 4.202, 8.921], [-5.767, 4.22, 8.928], [-5.928, -1.458, 8.953], [-0.755, 1.57, 8.98], [-5.728, 1.556, 9.031], [-3.252, -0.08, 9.056], [-3.456, 2.839, 9.049], [-2.434, 1.45, 9.786], [-4.972, 5.702, 9.891], [-7.474, 1.473, 9.962], [-2.443, -1.409, 10.253], [-0.124, 2.936, 10.292], [-4.926, 2.668, 10.486], [-6.857, 0.08, 11.123], [-1.48, 5.908, 11.123], [-4.411, 4.287, 11.199], [-1.559, 0.098, 11.221], [-6.623, 2.76, 11.259], [-6.503, -2.63, 11.254], [-3.961, -1.815, 11.293], [-1.795, 2.797, 11.368], [-4.144, 1.243, 11.58], [-7.189, 4.377, 11.724], [-2.754, 4.848, 12.273], [-5.346, -0.562, 12.298], [-2.392, 1.298, 12.806], [-7.275, -3.545, 14.259], [-3.33, -1.2, 14.508], [-6.938, 0.718, 14.565], [-3.276, 3.17, 14.769], [-4.352, 5.349, 16.358], [-0.706, 7.284, 16.046], [-4.664, 0.955, 16.322], [-0.749, 3.123, 16.164], [-5.815, 3.19, 17.548], [-6.622, -0.038, 18.286], [-1.905, 5.273, 17.681], [-1.941, 0.589, 17.797], [-3.816, -0.921, 18.19], [-6.482, -2.435, 18.091], [-3.504, 3.803, 21.576], [-8.394, 1.085, 21.508], [-6.648, 4.245, 23.454], [-2.958, 6.302, 23.378], [-6.592, -0.1, 23.479], [-2.795, 1.966, 23.546]]}}], "notes_on_the_results": {"notes": ["in cell 1 the two interfaces together hold much more O than the semiconductor's formula gives, as the search could add and remove atoms; a real contact with less O to draw on could have another barrier", "a negative interface energy may mean that the two crystals gain by reacting, or may come from where a free chemical potential was put in its range. The barrier is that of the arrangements found, and another search could give a different one", "the search could add or remove atoms at the chemical potentials given, as if from a reservoir, and the interface energy includes what that gained; had the two crystals been their only source, with pure elements left over, the same cells would give 1.76 J/m², or less if those elements reacted in turn", "in cell 1 the thin contact has sheared, changed its structure or lost its order, as most atoms in its middle have left its crystal's sites, and the interface energy includes what that gained"]}, "run_times": ["structure search with the learned potential PET-MAD (195 atoms): 657 s on 16 vCPUs (Intel Xeon).", "r²SCAN relaxation in our DFT code (195 atoms): 697 s on 16 vCPUs (Intel Xeon).", "r²SCAN single point in our DFT code (195 atoms): 1,183 s on 16 vCPUs (AMD EPYC)."]}